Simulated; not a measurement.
{"formula": "Pd5AuIn2", "space_group": "Pbam", "property": "Mössbauer parameters", "of": {"nucleus": "197Au"}, "method": {"name": "r²SCAN", "program": "dft", "known_error": "Those of linear gold(I) were 11 to 38% too small, and those of square-planar gold(III) up to 1.9 mm/s off, most of all where the measured one is near zero."}, "notes": ["Spin–orbit coupling is left out, which can move the gradients at and beside Au and In. In our tests it moved some heavy elements' by next to nothing, and Bi's in Bi₂Se₃ by over half."], "structure": {"cell": {"a": 5.651, "b": 11.284, "c": 4.098}, "sites": [["Pd", "2a", 0, 0, 0], ["Pd", "4g", 0.0286, 0.2516, 0], ["Pd", "4h", 0.2323, 0.6221, 0.5], ["Au", "2c", 0, 0.5, 0], ["In", "4h", 0.223, 0.8688, 0.5]], "relaxed_in": "r²SCAN", "starting_structure": "a calculated one from the Alexandria database"}, "values": {"sites": {"Au": {"isomer_shift_mm_per_s": null, "quadrupole_splitting_mm_per_s": -1.34, "Vzz_1e21_V_per_m2": -12.5, "asymmetry": 0.18, "Vzz_axis": "at 47° to its shortest bond (to Pd)"}}}, "ground_state": {"method": "r²SCAN", "program": "dft", "energy_above_hull_meV_per_atom": 6, "magnetic_order": "none"}, "notes_on_the_results": {"notes": ["The parameters are for atoms at rest. Velocities are for the γ ray of 77.3 keV. The splitting has the sign of eQVzz, for the ground level's tabulated quadrupole moment Q of +547 mb (Stone, IAEA, INDC(NDS)-0833, 2021).", "At Au the isomer shift comes out as +1.38 mm/s.", "By Löwdin's projections in the DFT code, Au's d orbitals hold 9.68 electrons, and dxy + dx²−y² − (dxz + dyz)/2 − dz² is −0.03, with z along the axis of Vzz. These counts move charge from anions to cations, so they compare only between sites with like neighbours, and to about 0.03 electron. A positive imbalance makes Vzz more positive, but uneven p orbitals, which aren't counted, often outweigh it.", "The isomer shift is against a source in Pt, from the density at the nucleus by a straight line that is fitted to the measured shifts of 12 sites. It misses those by nearly a fifth of their range, so the shift isn't given as a value."]}, "run_times": {"this_property": ["r²SCAN single point with electric field gradients (16 atoms, 704 k-points): 2.3 min on 4 vCPUs (Intel Xeon).", "r²SCAN single point with electric field gradients on a coarser k-mesh as a check (16 atoms, 378 k-points): 51 s on 4 vCPUs (Intel Xeon).", "r²SCAN single point (16 atoms, 378 k-points): 35 s on 16 vCPUs (Intel Xeon).", "Together these used 22 vCPU-minutes."]}}